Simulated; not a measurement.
{"formula": "LaAgMgTe3", "space_group": "P2_1/m", "property": "band gap under pressure", "method": {"name": "r²SCAN+rVV10, from cells of slightly less and more volume with the shape and atoms relaxed, at 0 K", "program": "dft", "known_error": "In our tests of r²SCAN on nine mostly stiff crystals without moments, the gap's dE/d ln V was on average 1.0 eV from the measured one and its dE/dP 7 meV per GPa, though a soft crystal's error per GPa can be many times that."}, "notes": ["The slopes leave out spin–orbit coupling, which can change them.", "The remaining notes are on the crystal's structure and ground state.", "r²SCAN+rVV10 puts Cu's and Ag's filled d levels too high, so such a compound's gap is typically 0.6 to 1.1 eV too narrow, and can close.", "With spin–orbit coupling a gap in r²SCAN+rVV10 is usually too narrow, so it needn't be nearer the real one than the gap without."], "structure": {"cell": {"a": 8.471, "b": 4.33, "c": 9.652, "beta": 103.38}, "sites": [["Ag", "2e", 0.0807, 0.25, 0.0793], ["La", "2e", 0.1935, 0.25, 0.749], ["Mg", "2e", 0.6661, 0.25, 0.6583], ["Te", "2e", 0.0952, 0.25, 0.3721], ["Te", "2e", 0.5727, 0.25, 0.3503], ["Te", "2e", 0.726, 0.25, 0.9812]], "relaxed_in": "r²SCAN+rVV10", "starting_structure": "a calculated one from the Alexandria database"}, "values": {"gap_slope_with_pressure_meV_per_GPa": -40.9, "gap_slope_with_log_volume_eV": 1.73, "least_direct_gap_slope_with_log_volume_eV": 1.8, "hydrostatic_bulk_modulus_GPa": 42.3}, "ground_state": {"method": "r²SCAN+rVV10", "program": "dft", "energy_above_hull_meV_per_atom": 30, "band_gap_eV": 0.84, "band_gap_with_spin_orbit_eV": 0.64, "magnetic_order": "none"}, "notes_on_the_results": {"notes": ["With 2% less and more volume (steps of 0.02 in ln V), and the shape and atoms relaxed, the pressure changes by +0.88 and −0.81 GPa, which is a bulk modulus of 42.3 GPa. Each 1% of volume changes a by 0.59%, b by 0.21% and c by 0.16%, and the angles too.", "The r²SCAN+rVV10 gap changes by −36 meV when squeezed and by +34 meV when stretched, so dE/d ln V is 1.73 eV and dE/dP is −40.9 meV per GPa.", "The least direct gap changes by −38 meV when squeezed and by +35 meV when stretched, so its dE/d ln V is 1.80 eV and its dE/dP is −42.5 meV per GPa."]}, "run_times": {"this_property": ["r²SCAN+rVV10 relaxation in a fixed cell, 9 runs (12 atoms, 120 k-points): from 11 s (3 steps) to 44 s (5 steps) on 16 vCPUs, summing to 4.4 min.", "r²SCAN+rVV10 single point with band energies, 3 runs (12 atoms, 72 k-points): from 11 s (bands at 59 k-points) to 13 s (bands at 47 k-points) on 16 vCPUs, summing to 36 s.", "Together these used 80 vCPU-minutes."]}}